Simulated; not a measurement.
{"formula": "Ag2CuCoF6", "space_group": "P2_1/c", "property": "a calculation that gave no result", "of": {"calculation": "magnetocrystalline anisotropy", "settings": {"functional": "r2SCAN", "self-consistent": false}}, "method": {"name": "magnetocrystalline anisotropy, for the crystal as relaxed in r²SCAN+U (U = 2.3 eV on Co)", "program": "dft"}, "notes": ["The remaining notes are on the crystal's structure and ground state.", "r²SCAN+U can choose the wrong magnetic order, or give one to a crystal that really has none."], "caution": "The crystal's structure or ground state is in some doubt; see the notes after the results.", "structure": {"cell": {"a": 5.668, "b": 5.71, "c": 9.491, "beta": 126.08}, "sites": [["Ag", "4e", 0.2599, 0.036, 0.7512], ["Cu", "2a", 0, 0, 0], ["Co", "2d", 0.5, 0, 0.5], ["F", "4e", 0.1586, 0.0169, 0.2391], ["F", "4e", 0.2661, 0.7063, 0.0463], ["F", "4e", 0.3253, 0.2158, 0.0374]], "relaxed_in": "r²SCAN+U (U = 2.3 eV on Co)", "starting_structure": "a calculated one from the Alexandria database"}, "ground_state": {"method": "r²SCAN+U", "program": "dft", "energy_above_hull_meV_per_atom": 15, "magnetic_order": "ferrimagnetic"}, "notes_on_the_results": {"notes": ["The anisotropy is not settled, since the spins' response to spin–orbit coupling comes out unstable. An unstable response may be the method's fault, or the calculated collinear order may be no minimum.", "The remaining notes are on the crystal's structure and ground state.", "The crystal has moments on Cu, which has no U, and in our tests on such compounds the gap in r²SCAN+U was typically a third of HSE06's."]}, "run_times": {"this_calculation": ["r²SCAN single point with force-theorem magnetic anisotropy, stopped by an error, 3 runs (20 atoms, 64 k-points, spin-polarised): 65 s to 3.3 min each on 16 vCPUs (AMD EPYC), summing to 7.5 min."]}}